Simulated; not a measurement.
{"formula": "HoPt2In", "space_group": "P6_3/mmc", "property": "phonon spectrum", "method": {"name": "harmonic phonons by finite displacements in r²SCAN", "program": "Our DFT code for the forces and phonopy 4.13 for the interpolation, with our own scripts for the force constants and sums", "known_error": "In our tests on crystals that r²SCAN makes metals without moments, the entropy at 298 K was typically 2% from the measured one and at worst 13% too low (13 crystals), the highest optical frequency at Γ, without any longitudinal shift, typically 4% and at worst 14% (14), and the zone's boundary wasn't tested."}, "notes": ["The force constants are from frozen waves at 8 distinct wavevectors, on a superlattice that is at least 17 Å across.", "The electrons are smeared by 0.15 eV, which weakens any anomaly that comes from the Fermi surface.", "The sums over the modes are given whether or not the crystal survives to each temperature, and leave out anharmonicity, thermal expansion and the electrons' part.", "The sums also lack the part of the 4f electrons that are held in the core.", "The k-points can move a metal's low modes far: in our tests a denser mesh raised one by half in one metal, and made a large imaginary one real in another.", "An instability that the Fermi surface causes between the calculated wavevectors could be missed, as could a weak one to a uniform strain.", "The Debye temperature is that of a Debye spectrum with the same mean frequency, and can lie far from the usual one, which rests on the sound waves.", "The dispersion's lines are in the reciprocal axes of the conventional cell, and run from Γ up to the wave that doubles the primitive cell. A point with * is interpolated, which is least sure for the lowest branches, and can make a real mode imaginary.", "Our tests of these vibrations against measurement had no crystal with a partly filled 4f shell in the core.", "The values leave out spin–orbit coupling.", "The remaining notes are on the crystal's structure and ground state.", "Ho is calculated as trivalent, with its 4f electrons held in the core, so their moment and levels are left out. Its PAW file is pslibrary's, regenerated with an added f projector that was set by agreement with VASP.", "The ground state's values with spin–orbit coupling are our DFT code's without it, plus the changes that VASP finds in r²SCAN, since our DFT code can't add it with our PAW files that hold 4f electrons in the core."], "structure": {"cell": {"a": 4.532, "c": 8.964}, "sites": [["Ho", "2c", "1/3", "2/3", 0.25], ["Pt", "4f", "1/3", "2/3", 0.5917], ["In", "2a", 0, 0, 0]], "relaxed_in": "r²SCAN", "starting_structure": "a calculated one from the Open Quantum Materials Database"}, "values": {"has_imaginary_modes": false, "highest_frequency_cm-1": 184, "optical_frequencies_at_gamma_cm-1": [55, 55, 80, 80, 85, 94, 94, 96, 98, 109, 110, 112, 112, 116, 116, 118, 126, 176, 176, 179, 179], "frequencies_at_zone_boundary_cm-1": {"A": [33, 33, 33, 33, 62, 62, 90, 90, 90, 90, 94, 94, 106, 106, 114, 114, 114, 114, 125, 125, 177, 177, 177, 177], "L": [56, 56, 67, 67, 70, 70, 81, 81, 84, 84, 98, 98, 104, 104, 107, 107, 118, 118, 126, 126, 177, 177, 184, 184], "M": [56, 56, 58, 59, 68, 76, 77, 85, 86, 86, 98, 100, 103, 107, 107, 110, 111, 121, 121, 135, 175, 179, 182, 184]}, "dispersion_cm-1": {"(ζ, 0, 0)": {"ζ = 0": [0, 0, 0, 55, 55, 79, 79, 85, 94, 94, 96, 98, 109, 110, 112, 112, 116, 116, 118, 126, 176, 176, 179, 179], "ζ = 1/8*": [17, 19, 41, 56, 58, 70, 79, 84, 86, 92, 99, 101, 104, 109, 110, 113, 116, 117, 121, 126, 177, 177, 179, 179], "ζ = 1/4": [35, 37, 56, 59, 65, 77, 78, 78, 86, 89, 93, 98, 100, 105, 109, 113, 117, 121, 125, 127, 178, 179, 179, 182], "ζ = 3/8*": [50, 51, 56, 60, 70, 76, 77, 84, 86, 91, 91, 100, 102, 103, 109, 109, 114, 122, 122, 133, 176, 179, 181, 184], "ζ = 1/2": [56, 56, 58, 59, 68, 76, 77, 85, 86, 86, 98, 100, 103, 107, 107, 110, 111, 121, 121, 135, 175, 179, 182, 184]}, "(ζ, ζ, 0)": {"ζ = 0": [0, 0, 0, 55, 55, 79, 79, 85, 94, 94, 96, 98, 109, 110, 112, 112, 116, 116, 118, 126, 176, 176, 179, 179], "ζ = 1/6*": [40, 41, 58, 61, 68, 73, 78, 83, 87, 89, 91, 95, 100, 101, 106, 115, 117, 123, 125, 126, 178, 179, 180, 182], "ζ = 1/4": [51, 60, 67, 68, 68, 72, 78, 80, 83, 86, 91, 96, 97, 106, 112, 114, 117, 117, 127, 128, 177, 179, 180, 182], "ζ = 1/3*": [61, 61, 65, 73, 73, 75, 75, 79, 84, 85, 85, 85, 105, 109, 110, 110, 117, 123, 124, 124, 179, 179, 179, 179], "ζ = 1/2": [56, 56, 58, 59, 68, 76, 77, 85, 86, 86, 98, 100, 103, 107, 107, 110, 111, 121, 121, 135, 175, 179, 182, 184]}, "(0, 0, ζ)": {"ζ = 0": [0, 0, 0, 55, 55, 79, 79, 85, 94, 94, 96, 98, 109, 110, 112, 112, 116, 116, 118, 126, 176, 176, 179, 179], "ζ = 1/8*": [8, 8, 17, 53, 53, 81, 81, 84, 94, 94, 96, 97, 108, 110, 112, 112, 116, 116, 119, 126, 176, 176, 178, 178], "ζ = 1/4*": [17, 17, 33, 48, 48, 81, 84, 84, 93, 93, 95, 95, 106, 109, 112, 112, 116, 116, 121, 126, 177, 177, 178, 178], "ζ = 3/8*": [25, 25, 41, 41, 48, 74, 87, 87, 92, 92, 94, 94, 105, 107, 113, 113, 115, 115, 123, 126, 177, 177, 178, 178], "ζ = 1/2": [33, 33, 33, 33, 62, 62, 90, 90, 90, 90, 94, 94, 106, 106, 114, 114, 114, 114, 125, 125, 177, 177, 177, 177]}}, "density_of_states": {"bin_width_cm-1": 10, "percent_of_modes": [0, 0, 1, 1, 3, 7, 8, 10, 12, 10, 10, 12, 9, 1, 0, 0, 0, 11, 6]}, "mean_frequency_cm-1": 105, "mean_frequency_by_element_cm-1": {"Ho": 101, "Pt": 92, "In": 134}, "debye_temperature_of_the_mean_frequency_K": 201, "widest_gap_cm-1": 40, "branch_groups": [{"branches": 20, "range_cm-1": [0, 135], "kinetic_energy_percent": {"Pt": 56, "Ho": 30, "In": 14}}, {"branches": 4, "range_cm-1": [175, 184], "kinetic_energy_percent": {"In": 79, "Pt": 19}}], "zero_point_energy_meV_per_atom": 19.4, "vibrational_free_energy_meV_per_atom": {"50 K": 18, "100 K": 11, "200 K": -17, "298 K": -58, "600 K": -226, "1000 K": -509}, "vibrational_entropy_J_per_K_mol_atoms": {"50 K": 7.3, "100 K": 19.1, "200 K": 34.6, "298 K": 44.2, "600 K": 61.4, "1000 K": 74.1}, "isochoric_heat_capacity_J_per_K_mol_atoms": {"50 K": 13.0, "100 K": 20.5, "200 K": 23.7, "298 K": 24.3, "600 K": 24.8, "1000 K": 24.9}, "isochoric_specific_heat_at_298_K_J_per_g_K": 0.145, "mean_on_site_force_constant_N_per_m": {"Ho": 106, "Pt": 109, "In": 139}, "rms_displacement_along_one_axis_at_298_K_Å": {"Ho": 0.08, "Pt": 0.083, "In": 0.088}, "rms_displacement_along_one_axis_at_0_K_Å": {"Ho": 0.033, "Pt": 0.033, "In": 0.037}, "rms_displacement_by_axis_at_298_K_Å": {"Ho": {"c": 0.075, "perpendicular to c": 0.082}, "Pt": {"c": 0.084, "perpendicular to c": 0.083}, "In": {"c": 0.105, "perpendicular to c": 0.077}}}, "ground_state": {"method": "r²SCAN", "program": "our DFT code", "energy_above_hull_meV_per_atom": 0, "magnetic_order_without_4f_moments": "none"}, "notes_on_the_results": {"notes": ["The zone's boundary is listed only where a wave doubles the cell. The softest mode there has 63% of its kinetic energy on Pt, 20% on Ho and 17% on In, and moves the atoms mostly perpendicular to c."]}, "run_times": {"this_property": ["Our DFT code, r²SCAN single point (8 atoms, 864 k-points): 44 s on 4 vCPUs (Intel Xeon).", "Our DFT code, r²SCAN single point, 33 runs: from 39 s (8 atoms, 864 k-points) to 10 min (32 atoms, 216 k-points) on 16 vCPUs, summing to 2.5 h.", "phonopy, phonon spectrum and thermal properties from given force constants (8 atoms): 1 s on 4 vCPUs (AMD EPYC).", "phonopy, phonon density of states from given force constants (8 atoms): 1 s on 4 vCPUs (AMD EPYC).", "phonopy, phonon dispersion from given force constants (8 atoms): 2 s on 4 vCPUs (AMD EPYC).", "Together these used 41 vCPU-hours."]}}